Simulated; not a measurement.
{"formula": "SrPtAl", "space_group": "P4/nmm", "property": "Bader charges", "method": {"name": "r²SCAN, with Bader's analysis of the density", "program": "our DFT code", "known_error": "In our tests on over 100 crystals, our DFT code's and VASP's mean charges of an element differed by 0.01 e in the median, and by about 0.3 e at most, in perchlorates, where our DFT code's match a calculation with all the electrons."}, "notes": ["A Bader charge is not an oxidation state: in a salt it's usually smaller, and in an alloy it also counts how the atoms share the space.", "Our own script averages the atoms' charges, and gives any maximum of the density on a bond between two like atoms of a non-metal or metalloid to those atoms.", "Electrons between the atoms, as in an electride, count as an atom's unless the density has a maximum there.", "The values leave out spin–orbit coupling."], "values": {"mean_charges_e": {"Sr": 1.31, "Pt": -3.1, "Al": 1.79}, "mean_basin_volumes_Å3": {"Sr": 21.3, "Pt": 41.2, "Al": 7.9}}, "structure": {"origin_choice": 2, "cell": {"a": 4.314, "c": 7.567}, "sites": [["Sr", "2c", 0.25, 0.25, 0.3421], ["Pt", "2c", 0.25, 0.25, 0.8213], ["Al", "2a", 0.75, 0.25, 0]], "relaxed_in": "r²SCAN", "starting_structure": "a calculated one from the Alexandria database"}, "ground_state": {"method": "r²SCAN", "program": "our DFT code", "energy_above_hull_meV_per_atom": 0, "magnetic_order": "none"}, "run_times": {"this_property": ["Our DFT code, r²SCAN single point with Bader charges (6 atoms, 640 k-points): 19 s on 4 vCPUs (AMD EPYC)."]}}